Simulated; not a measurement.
{"formula": "C10H8Br2CdN2", "space_group": "Pban", "property": "electric field gradients and quadrupole couplings", "method": {"name": "r²SCAN+rVV10", "program": "dft", "known_error": "In our tests on 74 crystals, 83 quadrupole couplings of various elements lay typically 10% from the measured ones, and within 25% four times in five, though small ones can be far off."}, "notes": ["The gradients are for atoms at rest. Vzz is the tensor's principal value of largest size. A coupling is the size of eQVzz/h, for the isotope's tabulated quadrupole moment Q (Stone, IAEA, INDC(NDS)-0833, 2021). A site's number counts its element's sites in the structure's order.", "Our tests had no ²H, and no ¹⁴N in a molecule. Where water or a CH₃, NH₃ or NH₄ group turns, a measured coupling is an average, and can be far smaller.", "The remaining notes are on the crystal's structure and ground state.", "The gap in r²SCAN+rVV10 is typically 20 to 30% too narrow, by our tests."], "structure": {"origin_choice": 2, "cell": {"a": 11.761, "b": 12.486, "c": 3.859}, "sites": [["N", "4g", 0.0502, 0.25, 0], ["H", "8m", 0.0421, 0.0906, 0.1342], ["H", "8m", 0.1682, 0.5829, 0.1413], ["Cd", "2a", 0.25, 0.25, 0], ["C", "4g", 0.6874, 0.25, 0], ["C", "8m", 0.0083, 0.6608, 0.0724], ["C", "8m", 0.1258, 0.6571, 0.0747], ["Br", "4j", 0.25, 0.09, 0.5]], "relaxed_in": "r²SCAN+rVV10", "starting_structure": "a measured one from the Crystallography Open Database"}, "values": {"sites": {"N": {"Vzz_1e21_V_per_m2": -6.99, "asymmetry": 0.23, "isotope": "14N", "quadrupole_coupling_size_MHz": 3.46, "highest_NQR_line_MHz": 2.79}, "H1": {"Vzz_1e21_V_per_m2": 2.77, "asymmetry": 0.08, "isotope": "2H", "quadrupole_coupling_size_MHz": 0.191, "highest_NQR_line_MHz": 0.147}, "H2": {"Vzz_1e21_V_per_m2": 2.77, "asymmetry": 0.07, "isotope": "2H", "quadrupole_coupling_size_MHz": 0.191, "highest_NQR_line_MHz": 0.147}, "Cd": {"Vzz_1e21_V_per_m2": -7.96, "asymmetry": 0.12}, "C1": {"Vzz_1e21_V_per_m2": 3.42, "asymmetry": 0.33}, "C2": {"Vzz_1e21_V_per_m2": 3.12, "asymmetry": 0.78}, "C3": {"Vzz_1e21_V_per_m2": 3.04, "asymmetry": 0.11}, "Br": {"Vzz_1e21_V_per_m2": -13.8, "asymmetry": 0.13, "Vzz_axis": "along a", "isotope": "79Br", "quadrupole_coupling_size_MHz": 103, "highest_NQR_line_MHz": 51.7}}}, "ground_state": {"method": "r²SCAN+rVV10", "program": "dft", "energy_above_hull_meV_per_atom": 190, "magnetic_order": "none"}, "notes_on_the_results": {"notes": ["Among the atoms of Br, Vzz lies along 2 different directions.", "By Löwdin's projections, Br's p orbital along the axis of Vzz holds 1.96 electrons, and the two across it 1.86 each on average. These counts move charge from anions to cations, so they compare only between sites with like neighbours, and to about 0.03 electron. In our tests an imbalance of under 0.2 electron followed the gradient poorly."]}, "run_times": {"this_property": ["r²SCAN+rVV10 single point with electric field gradients (46 atoms, 84 k-points): 19 s on 16 vCPUs (AMD EPYC).", "r²SCAN+rVV10 single point (46 atoms, 84 k-points): 23 s on 16 vCPUs (AMD EPYC).", "Together these used 11 vCPU-minutes."]}}